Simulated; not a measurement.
{"formula": "La4Cd3In", "space_group": "R-3m", "property": "orbital make-up of the electronic states", "method": {"name": "r²SCAN, with Löwdin's projections of the states", "program": "our DFT code", "known_error": "In our tests on 61 crystals, our DFT code and VASP agreed within 0.05 eV on a centre and 1 point on a share nine times in ten, but another choice of orbitals often changes a share by 10 to 60% of itself, and typically moves a centre by 0.1 eV, or by 0.3 for an early metal's d and 0.7 for a metal's p."}, "notes": ["Our DFT code projects the states on free atoms' orbitals, made orthogonal by Löwdin's method, and our own script averages over energy, so counts and shares are approximate.", "A shell's centre is the mean energy of the middle 80% of its filled states, over all its element's atoms, and its marks are the means around their 10% and 90% points. Its count includes its share of the bonds, so a formally empty shell has one too.", "In our tests against measurement (in arXiv:1505.05245 and arXiv:2007.11150), r²SCAN put the d states of Zn and Cd 1.6 to 3.2 eV too high.", "Energies are from the Fermi level, and states are counted down to −12 eV, or −17 for La 5d, Cd 4d, In 5s and In 5p. A shell may have gaps between its marks, so its centre is a mean and needn't be a level. Weight in a distant band can pull a mark far out, and the centre too.", "Densities of states are of both spins, and are converged to about 5%, except beside narrow peaks and in dips. Those at the Fermi level are averaged over about 0.1 eV, so beside a steep edge they take in its tail.", "The rest of the states lies in shells that aren't named, such as most elements' outer s, or in no orbital, as between the atoms. Most metals' empty p shells aren't projected on, so their neighbours' counts and shares take in part of that weight.", "The d shell of La is wide enough to take in part of the neighbours' states, so its weight in the filled states and at the Fermi level can be too high.", "The f shell of La is empty in the free atom, so its count is mixed in from other states, and its weight in the filled states and at the Fermi level depends much on the projection.", "These states are calculated without spin–orbit coupling, which would split In 5p."], "caution": "The crystal's structure or ground state is in some doubt; see the notes after the results.", "structure": {"cell": {"a": 5.574, "c": 27.315}, "sites": [["La", "6c", 0, 0, 0.1246], ["La", "6c", 0, 0, 0.3746], ["Cd", "3a", 0, 0, 0], ["Cd", "6c", 0, 0, 0.251], ["In", "3b", 0, 0, 0.5]], "relaxed_in": "r²SCAN", "starting_structure": "a calculated one from the Alexandria database"}, "values": {"filled_shells": {"La 5d": {"electrons_per_atom": 2.5, "centre_eV": -1.44, "lower_mark_eV": -4.2, "upper_mark_eV": -0.2}, "La 4f": {"electrons_per_atom": 0.1, "centre_eV": -0.86, "lower_mark_eV": -3.7, "upper_mark_eV": -0.1}, "Cd 4d": {"electrons_per_atom": 9.9, "centre_eV": -8.91, "lower_mark_eV": -9.0, "upper_mark_eV": -8.8}, "In 5s": {"electrons_per_atom": 1.3, "centre_eV": -5.3, "lower_mark_eV": -6.0, "upper_mark_eV": -3.7}, "In 5p": {"electrons_per_atom": 2.3, "centre_eV": -1.29, "lower_mark_eV": -3.1, "upper_mark_eV": -0.3}}, "states_at_the_fermi_level_per_eV_per_atom": 0.94, "mean_states_per_eV_per_atom_in_ranges_from_the_fermi_level": {"−1.5 to 0 eV": 0.87, "−0.3 to 0 eV": 1.01, "0 to 0.3 eV": 0.78, "0 to 1.5 eV": 1.19}, "shares_at_the_fermi_level_percent": {"La 5d": 62, "In 5p": 10, "La 4f": 7, "In 5s": 1, "the rest": 19}, "states_at_the_fermi_level_per_eV_per_atom_of_its_element": {"La 5d": 1.18, "La 4f": 0.14, "Cd 4d": 0.012, "In 5s": 0.041, "In 5p": 0.78}}, "ground_state": {"method": "r²SCAN", "program": "our DFT code", "energy_above_hull_meV_per_atom": 5, "magnetic_order": "ferromagnetic", "kind_of_order_is_decided_in_this_method": false}, "notes_on_the_results": {"notes": ["Within 1.5 eV of the Fermi level the density of states, per eV and atom and averaged over about 0.1 eV, is highest (2.50) at the upper end of that range. Within 1.5 eV of the Fermi level it is lowest (0.68) at the lower end of that range.", "The remaining notes are on the crystal's structure and ground state.", "DFT often gives a metal weak moments that the real one lacks, so this one's may not be real."]}, "run_times": {"this_property": ["Our DFT code, r²SCAN single point with density of states (8 atoms, 8×8×8 k-mesh, 14×14×14 k-mesh for the density of states, spin-polarised): 1.7 min on 16 vCPUs (Intel Xeon)."]}}